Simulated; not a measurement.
{"formula": "Rb3Na2MgF9", "space_group": "P-3m1", "property": "Bader charges", "method": {"name": "r²SCAN, with Bader's analysis of the density", "program": "our DFT code", "known_error": "In our tests on over 100 crystals, our DFT code's and VASP's mean charges of an element differed by 0.01 e in the median, and by about 0.3 e at most, in perchlorates, where our DFT code's match a calculation with all the electrons."}, "notes": ["Sites are numbered by element in the order of the structure's list, and are given only where an element's atoms differ by 0.05 e or more.", "A Bader charge is not an oxidation state: in a salt it's usually smaller, and in an alloy it also counts how the atoms share the space.", "Our own script averages the atoms' charges, and gives any maximum of the density on a bond between two like atoms of a non-metal or metalloid to those atoms.", "Electrons between the atoms, as in an electride, count as an atom's unless the density has a maximum there.", "The remaining notes are on the crystal's structure and ground state.", "r²SCAN can give a metal moments that are too large, or that the real one lacks, and can choose the wrong order."], "caution": "The crystal's structure or ground state is in some doubt; see the notes after the results.", "values": {"mean_charges_e": {"Rb": 0.91, "Na": 0.9, "Mg": 1.79, "F": -0.7}, "charges_of_unlike_sites_e": {"F1": -0.59, "F2": -0.76}, "mean_basin_volumes_Å3": {"Rb": 24.3, "Na": 7.4, "Mg": 4.3, "F": 15.8}}, "structure": {"cell": {"a": 5.931, "c": 7.679}, "sites": [["Rb", "1a", 0, 0, 0], ["Rb", "2d", "1/3", "2/3", 0.3316], ["Na", "2d", "1/3", "2/3", 0.8101], ["Mg", "1b", 0, 0, 0.5], ["F", "3e", 0.5, 0, 0], ["F", "6i", 0.1551, 0.8449, 0.6497]], "relaxed_in": "r²SCAN", "starting_structure": "a calculated one from the Alexandria database"}, "ground_state": {"method": "r²SCAN", "program": "our DFT code", "energy_above_hull_meV_per_atom": 64, "magnetic_order": "ferromagnetic"}, "notes_on_the_results": {"notes": ["The remaining notes are on the crystal's structure and ground state.", "The ground state's Fermi level lies about 0.2 eV below a gap of about 7.8 eV, with 2 holes between them for every 15 atoms. The crystal's carriers and moments are those of holes in its anions' p bands. A functional without exact exchange spreads such holes too far, and so can a hybrid on the same symmetric structure. A real crystal would probably trap them, on single anions or in bonds between two, and not be a magnetic metal."]}, "run_times": {"this_property": ["Our DFT code, r²SCAN single point with Bader charges (15 atoms, 486 k-points, spin-polarised): 35 s on 16 vCPUs (Intel Xeon)."]}}